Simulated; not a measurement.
{"formula": "ZrS2", "space_group": "P6_3mc", "property": "point defect", "of": {"defect": "Al on Zr's site"}, "method": {"name": "DD-RSH-CAM supercell at one k-point, with the atoms held where r²SCAN+rVV10 left them after a search in PBEsol, and corrected for its size", "program": "VASP 6.6.1, with our DFT code for the band gap and the permittivities, and pydefect 0.10.1 for the correction", "known_error": "Four deep acceptors' levels were 0.4 to 1.2 eV deeper than measured."}, "notes": ["Charges from +1 to −1 were calculated, in a supercell of 54 atoms whose images lie 11.0 Å apart. There, at one mean-value k-point, away from Γ, VASP relaxed nine defect structures with PBEsol, and then, with r²SCAN+rVV10, the best at each charge that the defect held. A relaxation stops, often at its first step in the second functional, once it is predicted to gain under 4 meV more in the first or 8 meV in the second, and that gain is counted. One that runs out of steps may have up to 50 meV left. The size correction (after Kumagai and Oba) uses a static permittivity of 5 to 43 by axis.", "VASP then ran DD-RSH-CAM on four of the defect's structures and on the perfect cell, with the atoms held. Those are the states that were stable in r²SCAN or might become so, and the hybrid hasn't tested any other charge. The valence-band top is the perfect cell's highest level, moved by r²SCAN's step from its k-point to the true top, and the gap of 2.0 eV is DD-RSH-CAM's by our DFT code. DD-RSH-CAM's share of exact exchange falls from 100% at short range to 13% at long range, which is the inverse of the crystal's electronic permittivity, and is half way between at 0.4 Å. Where a band edge is made of d levels whose shell isn't full, DD-RSH-CAM's gap can be far too wide: by 1 to 3 eV in the monoxides from MnO to NiO (Liu et al., 2020, J. Phys.: Condens. Matter 32, 015502). In our tests it is 0.7 eV too wide in TiO₂, whose shell is empty, and in LiCoO₂, whose cobalt has no moment, it is 6.5 eV where HSE06 gives 4.2.", "This Al has no valence electron left to give once the defect's charge is −1, so at +1 the further holes are on the host's atoms. Only the nearest neighbours are listed, so longer bonds may be left out.", "The remaining notes are on the crystal's structure and ground state.", "The gap in r²SCAN+rVV10 is typically 20 to 30% too narrow, by our tests."], "values": {"host_band_gap_eV": 1.98, "stable_charges": [1, -1], "transition_levels": [{"charges": "+1/-1", "above_valence_band_eV": 0.53, "below_conduction_band_eV": 1.45}]}, "structure": {"cell": {"a": 3.677, "c": 11.854}, "sites": [["Zr", "2b", "1/3", "2/3", 0], ["S", "2a", 0, 0, 0.1216], ["S", "2b", "1/3", "2/3", 0.3785]], "relaxed_in": "r²SCAN+rVV10", "starting_structure": "a calculated one from the Open Quantum Materials Database"}, "ground_state": {"method": "r²SCAN+rVV10", "program": "our DFT code", "energy_above_hull_meV_per_atom": 0, "magnetic_order": "none"}, "notes_on_the_results": {"notes": ["As the Fermi level rises through the gap, the defect's charge goes from +1 to −1. (+1/−1) lies 0.53 eV above the valence-band top and 1.45 eV below the conduction-band bottom. It takes more than one electron at once (negative U), and there the charge 0 lies 0.24 eV higher.", "Counting from the valence-band top, the study from r²SCAN+rVV10's energies, in HSE06's gap of 1.8 eV, has (+1/−1) at 0.29 eV. That puts (+1/−1) 1.49 eV below HSE06's conduction-band bottom.", "At a charge of −1, it has 6 S at 2.46 Å, where Zr had 6 S at 2.57 Å. At a charge of +1, it has 6 S at 2.30 to 2.52 Å, where Zr had 6 S at 2.57 Å, and lies 0.5 Å off the site, and 2 S atoms have moved 0.7 Å towards the defect's site, and two S have formed a bond of 2.20 Å."]}, "run_times": {"this_property": ["Our DFT code, r²SCAN DFPT permittivity and Born charges with their ground state (6 atoms, 192 k-points, 576-point k-mesh for the density and further k-points of its own for the field's response): 50 s on 4 vCPUs (AMD EPYC).", "Our DFT code, RPA@r²SCAN dielectric matrix at one q-point with its ground state (6 atoms, 9 k-points, 1,246 empty bands, 150 eV screening cutoff): 33 s on 16 vCPUs (Intel Xeon).", "Our DFT code, DD-RSH-CAM single point (6 atoms, 192 k-points): 27 s on 16 vCPUs (Intel Xeon).", "Our DFT code, DD-RSH-CAM's screened stand-in single point with band energies (6 atoms, 192 k-points, bands at 1 k-point): 34 s on 16 vCPUs (Intel Xeon).", "Our DFT code, r²SCAN single point, 2 runs (6 atoms): 6 s (72 k-points) and 8 s (400 k-points) on 4 vCPUs (AMD EPYC).", "Our DFT code, r²SCAN single point with band energies, 4 runs (6 atoms): from 6 s (72 k-points, bands at 24 k-points) to 9 s (72 k-points, bands at 64 k-points) on 4 vCPUs (AMD EPYC), summing to 30 s.", "Our DFT code, HSE06 single point with band energies (6 atoms, 192 k-points, bands at 1 k-point): 22 s on 16 vCPUs (AMD EPYC).", "Our DFT code, r²SCAN DFPT Γ-point phonons, permittivity and Born charges with their ground state (6 atoms, 192 k-points, 576-point k-mesh for the density and further k-points of its own for the field's response): 22 s on 16 vCPUs (AMD EPYC).", "pydefect, finite-size charge corrections, 14 runs: 2 to 4 s each on 4 vCPUs (AMD EPYC), summing to 42 s.", "Its runs, timed or not, include those on the perfect crystal, and the semilocal search for the defect's structures."]}}